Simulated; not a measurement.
{"formula": "CaIr2GaGe", "space_group": "P4/nmm", "property": "Bader charges", "method": {"name": "r²SCAN, with Bader's analysis of the density", "program": "our DFT code", "known_error": "In our tests on over 100 crystals, our DFT code's and VASP's mean charges of an element differed by 0.01 e in the median, and by about 0.3 e at most, in perchlorates, where our DFT code's match a calculation with all the electrons."}, "notes": ["Sites are numbered by element in the order of the structure's list, and are given only where an element's atoms differ by 0.05 e or more.", "A Bader charge is not an oxidation state: in a salt it's usually smaller, and in an alloy it also counts how the atoms share the space.", "Our own script averages the atoms' charges, and gives any maximum of the density on a bond between two like atoms of a non-metal or metalloid to those atoms.", "Electrons between the atoms, as in an electride, count as an atom's unless the density has a maximum there.", "The values leave out spin–orbit coupling."], "structure": {"origin_choice": 2, "cell": {"a": 4.162, "c": 10.345}, "sites": [["Ca", "2c", 0.25, 0.25, 0.2482], ["Ir", "2a", 0.75, 0.25, 0], ["Ir", "2c", 0.25, 0.25, 0.6369], ["Ga", "2b", 0.75, 0.25, 0.5], ["Ge", "2c", 0.25, 0.25, 0.8724]], "relaxed_in": "r²SCAN", "starting_structure": "a calculated one from the Open Quantum Materials Database"}, "values": {"mean_charges_e": {"Ca": 1.45, "Ir": -1.15, "Ga": 0.52, "Ge": 0.33}, "charges_of_unlike_sites_e": {"Ir1": -0.85, "Ir2": -1.45}, "mean_basin_volumes_Å3": {"Ca": 13.0, "Ir": 23.8, "Ga": 14.0, "Ge": 14.9}}, "ground_state": {"method": "r²SCAN", "program": "our DFT code", "energy_above_hull_meV_per_atom": 0, "magnetic_order": "none"}, "run_times": {"this_property": ["Our DFT code, r²SCAN single point with Bader charges (10 atoms, 486 k-points): 29 s on 4 vCPUs (AMD EPYC)."]}}